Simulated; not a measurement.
{"material": "amorphous Nb₀.₈Ga₀.₂O₂.₃ on Si", "family": "amorphous insulators on silicon, germanium and other cubic channels", "design": {"channel": "Si", "host": "Nb", "guest": "Ga", "share": 0.2, "nitrogen": 0}, "what": "one periodic stack of amorphous Nb₀.₈Ga₀.₂O₂.₃ and Si(001), with two interfaces", "formula": "Ga7Nb27O94Si88", "method": "A stack is periodic, with two abrupt interfaces on Si(001), and has no native oxide, interlayer, hydrogen or fixed charge. The insulator has just enough extra anions to take the electrons of the faces' cut bonds. The insulator was melted and quenched between the faces by the learned potential PET-MAD, with every mass set to 25 u, under restraints that keep the channel whole, its back bonds free of anions, the anions apart and the film unpolarised. Then r²SCAN relaxed it for up to about eight steps at one k-point, with the channel's inner planes held, and lined up the two sides by the potentials at their atoms. The insulator's edges are medians over 6 cells of the glass alone, which PET-MAD quenched and r²SCAN relaxed. They are from PBE0 with 1/ε∞ of exact exchange, in one snapshot of PET-MAD's zero-point and 300 K vibrations. The channel's edges are HSE06's at r²SCAN's lattice, with the valence edge raised as spin–orbit coupling raises r²SCAN's. The code is our DFT code, but for the channel's lattice and spin–orbit shift and the glass's ε∞, which are VASP's.", "check_against_measurements": {"summary": "This method failed its check, against internal photoemission from one group on 12 channels and photoemission from seven groups on silicon. Between channels, a change in the insulator's conduction edge over the channel's valence edge was 0.68 eV off (root mean square), where 0.5 was allowed and predicting no change gives 0.70. A change of insulator was 0.69 eV off for electrons, against 0.64, and 0.87 for holes, against 0.92. Without silica, both were about twice as far off as predicting no change. Against internal photoemission, the conduction edges of insulators other than silica lay 0.5 eV too low on silicon, on average, and 0.5 eV too high on germanium. Barriers for holes were 0.7 eV too high on average, and Al₂O₃'s and HfO₂'s on silicon 0.9 to 2.3 eV too high. Nine of the alloy channels weren't compared, SiGe among them. The channel's gap, which the barrier for electrons subtracts, is unchecked, as are the density, the permittivity and the bonds.", "properties": {}}, "caveats": ["The potential feels no long-range field, and it sets where the ions near the interface end up, and so the interface's dipole. Melting eight pairs again in r²SCAN moved their mean barriers by up to 0.7 eV, and the standard errors leave that out.", "A stack has a gap if r²SCAN gives it over 0.3 eV at its one k-point. The others are averaged in, and the mean is unsound if they are the majority.", "By our own rule, a cell is partly crystallised if its cations' strongest Bragg peak is over half a perfect crystal's. Glassy ones have 0.15 to 0.4 of it, and some lie between.", "The hybrid's gaps of these glasses can miss those of real films by about 2 eV either way. Silica's is 9.9 eV against a measured 8.9 (Afanas'ev and Stesmans, 2000)."], "this_stack": {"electron_barrier_ev": 0.62, "hole_barrier_ev": 3.859, "r2scan_gap_at_one_k_point_ev": 0.398}, "mean_of_all_stacks": {"electron_barrier_ev": 0.41, "hole_barrier_ev": 4.07, "percent_with_a_gap": 50.0}, "partly_crystallised": false, "strongest_bragg_peak_of_the_cations": 0.2, "mean_atom_of_the_channel_faces": {"bonds_to_insulator_anions": 2.0, "bonds_to_insulator_cations": 0.0, "bonds_along_the_face": 0.0, "share_with_under_four_bonds": 0.0}, "largest_force_left_ev_angstrom": 0.063, "quench_ps": 14.4, "structure_from_learned_potential": {"lattice_angstrom": [[10.88, 0.0, 0.0], [0.0, 10.88, 0.0], [0.0, 0.0, 34.906]], "sites_fractional": [["Si", 0.9781, 0.9852, 0.3904], ["Si", 0.2826, 0.2691, 0.3901], ["Si", 0.9802, 0.4842, 0.3954], ["Si", 0.2584, 0.7788, 0.379], ["Si", 0.4676, 0.9789, 0.393], ["Si", 0.7669, 0.2835, 0.3913], ["Si", 0.4835, 0.4839, 0.3914], ["Si", 0.7783, 0.7705, 0.393], ["Si", 0.1266, 0.3762, 0.3551], ["Si", 0.3824, 0.1278, 0.3503], ["Si", 0.1178, 0.8925, 0.3456], ["Si", 0.3762, 0.6243, 0.3504], ["Si", 0.6271, 0.3844, 0.3506], ["Si", 0.8689, 0.1304, 0.3535], ["Si", 0.6261, 0.8764, 0.3558], ["Si", 0.8812, 0.6278, 0.353], ["Si", 0.0017, 0.2507, 0.3141], ["Si", 0.2544, 0.0095, 0.3102], ["Si", 0.0008, 0.7502, 0.3113], ["Si", 0.2473, 0.4991, 0.3128], ["Si", 0.5067, 0.2528, 0.3118], ["Si", 0.7463, 0.002, 0.3139], ["Si", 0.5049, 0.7516, 0.3132], ["Si", 0.7541, 0.5069, 0.3123], ["Si", 0.125, 0.125, 0.2727], ["Si", 0.375, 0.375, 0.2727], ["Si", 0.125, 0.625, 0.2727], ["Si", 0.375, 0.875, 0.2727], ["Si", 0.625, 0.125, 0.2727], ["Si", 0.875, 0.375, 0.2727], ["Si", 0.625, 0.625, 0.2727], ["Si", 0.875, 0.875, 0.2727], ["Si", 0.0, 0.0, 0.2338], ["Si", 0.25, 0.25, 0.2338], ["Si", 0.0, 0.5, 0.2338], ["Si", 0.25, 0.75, 0.2338], ["Si", 0.5, 0.0, 0.2338], ["Si", 0.75, 0.25, 0.2338], ["Si", 0.5, 0.5, 0.2338], ["Si", 0.75, 0.75, 0.2338], ["Si", 0.125, 0.375, 0.1948], ["Si", 0.375, 0.125, 0.1948], ["Si", 0.125, 0.875, 0.1948], ["Si", 0.375, 0.625, 0.1948], ["Si", 0.625, 0.375, 0.1948], ["Si", 0.875, 0.125, 0.1948], ["Si", 0.625, 0.875, 0.1948], ["Si", 0.875, 0.625, 0.1948], ["Si", 0.0, 0.25, 0.1558], ["Si", 0.25, 0.0, 0.1558], ["Si", 0.0, 0.75, 0.1558], ["Si", 0.25, 0.5, 0.1558], ["Si", 0.5, 0.25, 0.1558], ["Si", 0.75, 0.0, 0.1558], ["Si", 0.5, 0.75, 0.1558], ["Si", 0.75, 0.5, 0.1558], ["Si", 0.125, 0.125, 0.1169], ["Si", 0.375, 0.375, 0.1169], ["Si", 0.125, 0.625, 0.1169], ["Si", 0.375, 0.875, 0.1169], ["Si", 0.625, 0.125, 0.1169], ["Si", 0.875, 0.375, 0.1169], ["Si", 0.625, 0.625, 0.1169], ["Si", 0.875, 0.875, 0.1169], ["Si", 0.0014, 0.9984, 0.0771], ["Si", 0.2509, 0.2475, 0.0768], ["Si", 0.0052, 0.4945, 0.0796], ["Si", 0.2451, 0.7545, 0.0779], ["Si", 0.4988, 0.9961, 0.0776], ["Si", 0.7454, 0.2564, 0.0794], ["Si", 0.4993, 0.5008, 0.077], ["Si", 0.7495, 0.7484, 0.0771], ["Si", 0.1207, 0.368, 0.0382], ["Si", 0.3736, 0.1192, 0.0378], ["Si", 0.1244, 0.8764, 0.0354], ["Si", 0.3646, 0.6226, 0.0404], ["Si", 0.6269, 0.379, 0.0374], ["Si", 0.8705, 0.1295, 0.0431], ["Si", 0.6152, 0.8635, 0.0373], ["Si", 0.8828, 0.6196, 0.0422], ["Si", 0.9704, 0.264, 0.0005], ["Si", 0.2665, 0.9844, 0.9947], ["Si", 0.023, 0.7166, 0.001], ["Si", 0.228, 0.5112, 0.0008], ["Si", 0.5259, 0.2226, 0.0026], ["Si", 0.7271, 0.0201, 0.008], ["Si", 0.4582, 0.7614, 0.9985], ["Si", 0.7811, 0.4842, 0.0015], ["O", 0.7441, 0.5687, 0.9657], ["Nb", 0.1381, 0.1208, 0.4684], ["O", 0.1326, 0.6328, 0.5885], ["O", 0.4754, 0.6802, 0.9587], ["O", 0.6481, 0.8766, 0.5808], ["O", 0.019, 0.962, 0.9148], ["O", 0.5487, 0.7985, 0.8958], ["Nb", 0.2178, 0.9993, 0.6358], ["O", 0.6088, 0.9768, 0.6543], ["O", 0.9189, 0.8348, 0.6978], ["Nb", 0.7896, 0.7953, 0.6003], ["O", 0.0185, 0.192, 0.963], ["Nb", 0.6172, 0.503, 0.8448], ["O", 0.2966, 0.0629, 0.4933], ["O", 0.6961, 0.1992, 0.5176], ["O", 0.1292, 0.7199, 0.7287], ["O", 0.1459, 0.0952, 0.8628], ["O", 0.5436, 0.0171, 0.8568], ["Nb", 0.9658, 0.5088, 0.8419], ["Nb", 0.1153, 0.3382, 0.5439], ["Nb", 0.2729, 0.3299, 0.7821], ["O", 0.4348, 0.2262, 0.8846], ["O", 0.0969, 0.2692, 0.4864], ["Nb", 0.8812, 0.8875, 0.9311], ["O", 0.9479, 0.8336, 0.5641], ["Nb", 0.4625, 0.6484, 0.9055], ["O", 0.7342, 0.665, 0.5108], ["O", 0.6381, 0.5532, 0.8966], ["O", 0.7645, 0.5462, 0.827], ["O", 0.9798, 0.6271, 0.7991], ["O", 0.9548, 0.7597, 0.9614], ["O", 0.6901, 0.2404, 0.4298], ["Ga", 0.7923, 0.5239, 0.5328], ["O", 0.4632, 0.311, 0.6568], ["O", 0.9646, 0.517, 0.5317], ["O", 0.603, 0.3327, 0.8362], ["Ga", 0.0219, 0.9832, 0.5531], ["O", 0.0564, 0.0197, 0.5046], ["Nb", 0.7623, 0.0086, 0.7866], ["O", 0.2151, 0.2, 0.554], ["O", 0.8643, 0.2765, 0.6178], ["O", 0.3793, 0.9832, 0.61], ["O", 0.2929, 0.4456, 0.9644], ["O", 0.3685, 0.8756, 0.986], ["O", 0.2181, 0.0444, 0.955], ["O", 0.6896, 0.1312, 0.5985], ["O", 0.2186, 0.414, 0.6597], ["O", 0.8089, 0.9603, 0.9737], ["O", 0.3488, 0.4336, 0.8166], ["Nb", 0.1301, 0.6275, 0.7718], ["Ga", 0.0568, 0.7465, 0.682], ["O", 0.3604, 0.8712, 0.3984], ["O", 0.0406, 0.0485, 0.4275], ["O", 0.1754, 0.9778, 0.5792], ["Nb", 0.3632, 0.3358, 0.9251], ["O", 0.4942, 0.5759, 0.505], ["Ga", 0.3749, 0.4627, 0.497], ["O", 0.7285, 0.7015, 0.4304], ["O", 0.7349, 0.9513, 0.7372], ["O", 0.8746, 0.3802, 0.4053], ["O", 0.8682, 0.9288, 0.6287], ["O", 0.9125, 0.5305, 0.8922], ["O", 0.5455, 0.5328, 0.4303], ["O", 0.2807, 0.5394, 0.4588], ["O", 0.1654, 0.861, 0.6595], ["Nb", 0.5682, 0.015, 0.6051], ["O", 0.3858, 0.3731, 0.4014], ["O", 0.9357, 0.2871, 0.5394], ["Nb", 0.7806, 0.9142, 0.682], ["O", 0.9638, 0.1975, 0.888], ["O", 0.9468, 0.3445, 0.8286], ["O", 0.3869, 0.1909, 0.8037], ["O", 0.0897, 0.3904, 0.5931], ["Ga", 0.789, 0.6034, 0.9176], ["O", 0.7266, 0.8778, 0.8202], ["Nb", 0.6597, 0.901, 0.8709], ["O", 0.2086, 0.2703, 0.9146], ["O", 0.279, 0.7973, 0.4701], ["O", 0.3097, 0.677, 0.8875], ["O", 0.4708, 0.27, 0.9618], ["O", 0.8303, 0.083, 0.6788], ["O", 0.7156, 0.4446, 0.4859], ["O", 0.6494, 0.1215, 0.7983], ["O", 0.3411, 0.3039, 0.7333], ["Nb", 0.3276, 0.0573, 0.5514], ["O", 0.7624, 0.9952, 0.8997], ["O", 0.1682, 0.4627, 0.7621], ["O", 0.6293, 0.1196, 0.9905], ["O", 0.1601, 0.7281, 0.4106], ["O", 0.2537, 0.6865, 0.8021], ["O", 0.843, 0.6423, 0.5808], ["Nb", 0.3228, 0.2908, 0.6778], ["O", 0.2855, 0.1157, 0.67], ["Nb", 0.403, 0.9036, 0.4772], ["Nb", 0.0174, 0.6669, 0.5533], ["O", 0.0206, 0.6069, 0.6585], ["O", 0.9158, 0.0717, 0.806], ["O", 0.4896, 0.6185, 0.8405], ["O", 0.2397, 0.4442, 0.528], ["O", 0.03, 0.5434, 0.4359], ["O", 0.073, 0.1058, 0.6381], ["O", 0.0895, 0.7103, 0.5053], ["O", 0.1274, 0.6162, 0.9877], ["Nb", 0.616, 0.6422, 0.4726], ["O", 0.4694, 0.3243, 0.4867], ["O", 0.48, 0.0162, 0.4381], ["O", 0.8735, 0.3727, 0.9881], ["O", 0.1404, 0.235, 0.7993], ["O", 0.4687, 0.1314, 0.5655], ["O", 0.9084, 0.0846, 0.575], ["Nb", 0.508, 0.1834, 0.8385], ["O", 0.5397, 0.7983, 0.4711], ["O", 0.7231, 0.4079, 0.5639], ["O", 0.7342, 0.7629, 0.6494], ["O", 0.882, 0.8765, 0.4038], ["O", 0.4142, 0.9127, 0.5312], ["O", 0.1329, 0.5178, 0.8491], ["Ga", 0.1155, 0.5096, 0.6298], ["Nb", 0.9056, 0.118, 0.63], ["Nb", 0.6355, 0.2986, 0.479], ["O", 0.4221, 0.4688, 0.8974], ["Nb", 0.0188, 0.1782, 0.8364], ["O", 0.7953, 0.7663, 0.9], ["Nb", 0.1024, 0.1288, 0.9177], ["Nb", 0.7926, 0.2542, 0.5644], ["O", 0.2406, 0.1943, 0.4274], ["Nb", 0.1568, 0.6481, 0.4583], ["Ga", 0.2992, 0.5812, 0.8412]]}, "structure_after_r2scan": {"lattice_angstrom": [[10.88, 0.0, 0.0], [0.0, 10.88, 0.0], [0.0, 0.0, 34.906]], "sites_fractional": [["Si", 0.9777, 0.9808, 0.389], ["Si", 0.2818, 0.266, 0.3889], ["Si", 0.9795, 0.4798, 0.393], ["Si", 0.2589, 0.7772, 0.3781], ["Si", 0.4689, 0.976, 0.3912], ["Si", 0.7669, 0.2803, 0.3888], ["Si", 0.484, 0.4792, 0.3902], ["Si", 0.7782, 0.7672, 0.3915], ["Si", 0.1267, 0.3734, 0.3545], ["Si", 0.382, 0.1254, 0.3499], ["Si", 0.1184, 0.8903, 0.3449], ["Si", 0.3766, 0.6222, 0.3507], ["Si", 0.6266, 0.3824, 0.3494], ["Si", 0.8697, 0.1271, 0.3528], ["Si", 0.6259, 0.8736, 0.3552], ["Si", 0.8813, 0.6258, 0.3522], ["Si", 0.0012, 0.2493, 0.3135], ["Si", 0.254, 0.0083, 0.3097], ["Si", 0.0003, 0.7489, 0.3107], ["Si", 0.2473, 0.4984, 0.3125], ["Si", 0.5054, 0.2512, 0.3112], ["Si", 0.746, 0.0002, 0.3132], ["Si", 0.5035, 0.75, 0.3129], ["Si", 0.7538, 0.5058, 0.3115], ["Si", 0.125, 0.125, 0.2727], ["Si", 0.375, 0.375, 0.2727], ["Si", 0.125, 0.625, 0.2727], ["Si", 0.375, 0.875, 0.2727], ["Si", 0.625, 0.125, 0.2727], ["Si", 0.875, 0.375, 0.2727], ["Si", 0.625, 0.625, 0.2727], ["Si", 0.875, 0.875, 0.2727], ["Si", 0.0, 0.0, 0.2338], ["Si", 0.25, 0.25, 0.2338], ["Si", 0.0, 0.5, 0.2338], ["Si", 0.25, 0.75, 0.2338], ["Si", 0.5, 0.0, 0.2338], ["Si", 0.75, 0.25, 0.2338], ["Si", 0.5, 0.5, 0.2338], ["Si", 0.75, 0.75, 0.2338], ["Si", 0.125, 0.375, 0.1948], ["Si", 0.375, 0.125, 0.1948], ["Si", 0.125, 0.875, 0.1948], ["Si", 0.375, 0.625, 0.1948], ["Si", 0.625, 0.375, 0.1948], ["Si", 0.875, 0.125, 0.1948], ["Si", 0.625, 0.875, 0.1948], ["Si", 0.875, 0.625, 0.1948], ["Si", 0.0, 0.25, 0.1558], ["Si", 0.25, 0.0, 0.1558], ["Si", 0.0, 0.75, 0.1558], ["Si", 0.25, 0.5, 0.1558], ["Si", 0.5, 0.25, 0.1558], ["Si", 0.75, 0.0, 0.1558], ["Si", 0.5, 0.75, 0.1558], ["Si", 0.75, 0.5, 0.1558], ["Si", 0.125, 0.125, 0.1169], ["Si", 0.375, 0.375, 0.1169], ["Si", 0.125, 0.625, 0.1169], ["Si", 0.375, 0.875, 0.1169], ["Si", 0.625, 0.125, 0.1169], ["Si", 0.875, 0.375, 0.1169], ["Si", 0.625, 0.625, 0.1169], ["Si", 0.875, 0.875, 0.1169], ["Si", 0.0022, 0.9978, 0.077], ["Si", 0.2516, 0.2472, 0.0767], ["Si", 0.0063, 0.4941, 0.0792], ["Si", 0.245, 0.754, 0.0775], ["Si", 0.4998, 0.9951, 0.0777], ["Si", 0.7459, 0.2561, 0.0792], ["Si", 0.5001, 0.5, 0.0769], ["Si", 0.7506, 0.7476, 0.0772], ["Si", 0.1236, 0.368, 0.0373], ["Si", 0.3745, 0.1183, 0.0379], ["Si", 0.1231, 0.8756, 0.0342], ["Si", 0.3666, 0.6229, 0.04], ["Si", 0.6268, 0.3782, 0.0366], ["Si", 0.8727, 0.13, 0.043], ["Si", 0.6181, 0.8639, 0.0371], ["Si", 0.8832, 0.6194, 0.0417], ["Si", 0.9716, 0.2646, 0.0004], ["Si", 0.2694, 0.9829, 0.9953], ["Si", 0.0231, 0.7138, 1.0], ["Si", 0.2302, 0.5136, 0.0002], ["Si", 0.5276, 0.2189, 0.0027], ["Si", 0.7292, 0.0211, 0.0082], ["Si", 0.4605, 0.7639, 0.9992], ["Si", 0.7829, 0.4823, 0.0016], ["O", 0.7447, 0.5654, 0.9652], ["Nb", 0.1402, 0.1126, 0.4669], ["O", 0.1437, 0.6242, 0.5843], ["O", 0.484, 0.6823, 0.9593], ["O", 0.6513, 0.8622, 0.5796], ["O", 0.0256, 0.9609, 0.9157], ["O", 0.5518, 0.7926, 0.8925], ["Nb", 0.2244, 0.9929, 0.6336], ["O", 0.6139, 0.9606, 0.6524], ["O", 0.9314, 0.8229, 0.6939], ["Nb", 0.794, 0.7826, 0.5987], ["O", 0.0196, 0.1922, 0.9625], ["Nb", 0.6263, 0.4946, 0.846], ["O", 0.2993, 0.0541, 0.491], ["O", 0.7009, 0.1911, 0.5149], ["O", 0.1367, 0.7139, 0.7289], ["O", 0.1513, 0.0974, 0.8634], ["O", 0.5544, 0.0173, 0.8574], ["Nb", 0.9735, 0.5099, 0.8414], ["Nb", 0.1214, 0.3279, 0.5417], ["Nb", 0.2775, 0.3209, 0.7811], ["O", 0.4273, 0.2237, 0.8827], ["O", 0.0962, 0.2603, 0.4857], ["Nb", 0.8852, 0.8895, 0.9315], ["O", 0.9521, 0.8215, 0.5629], ["Nb", 0.4759, 0.6424, 0.9071], ["O", 0.7385, 0.6556, 0.5097], ["O", 0.6512, 0.5571, 0.8963], ["O", 0.7729, 0.535, 0.8268], ["O", 0.985, 0.6257, 0.7983], ["O", 0.9509, 0.7518, 0.9598], ["O", 0.691, 0.2344, 0.4274], ["Ga", 0.7946, 0.513, 0.531], ["O", 0.4927, 0.2954, 0.6602], ["O", 0.9669, 0.5059, 0.5298], ["O", 0.6127, 0.3216, 0.8384], ["Ga", 0.0261, 0.9715, 0.5516], ["O", 0.0604, 0.0099, 0.5034], ["Nb", 0.7685, 0.0014, 0.7848], ["O", 0.2211, 0.1902, 0.5517], ["O", 0.8668, 0.2636, 0.6164], ["O", 0.3857, 0.9718, 0.6077], ["O", 0.2989, 0.453, 0.9627], ["O", 0.3705, 0.8751, 0.9843], ["O", 0.2223, 0.046, 0.9552], ["O", 0.6954, 0.1167, 0.5968], ["O", 0.2563, 0.4146, 0.6523], ["O", 0.8131, 0.9632, 0.9734], ["O", 0.3509, 0.425, 0.8161], ["Nb", 0.1383, 0.6229, 0.7724], ["Ga", 0.074, 0.7376, 0.6808], ["O", 0.3591, 0.8705, 0.3988], ["O", 0.0415, 0.042, 0.4265], ["O", 0.1807, 0.9678, 0.5775], ["Nb", 0.3662, 0.337, 0.9259], ["O", 0.4974, 0.5685, 0.5034], ["Ga", 0.3783, 0.4574, 0.4935], ["O", 0.7301, 0.6965, 0.4291], ["O", 0.7473, 0.9352, 0.7357], ["O", 0.873, 0.3775, 0.4036], ["O", 0.8715, 0.9159, 0.6266], ["O", 0.9226, 0.5378, 0.8914], ["O", 0.5488, 0.5237, 0.4294], ["O", 0.2828, 0.5342, 0.4559], ["O", 0.1802, 0.8556, 0.6593], ["Nb", 0.5726, 0.0009, 0.6039], ["O", 0.3858, 0.3691, 0.4005], ["O", 0.94, 0.276, 0.5394], ["Nb", 0.7889, 0.8984, 0.6807], ["O", 0.9663, 0.1952, 0.8876], ["O", 0.9584, 0.344, 0.8288], ["O", 0.3961, 0.1868, 0.8013], ["O", 0.0982, 0.3807, 0.5913], ["Ga", 0.8016, 0.6073, 0.9191], ["O", 0.7318, 0.8743, 0.82], ["Nb", 0.6686, 0.8972, 0.8707], ["O", 0.2102, 0.2737, 0.9151], ["O", 0.2799, 0.7893, 0.4689], ["O", 0.3241, 0.6628, 0.8868], ["O", 0.4696, 0.2634, 0.9614], ["O", 0.8319, 0.0685, 0.6768], ["O", 0.7187, 0.4362, 0.4842], ["O", 0.6516, 0.1088, 0.795], ["O", 0.3398, 0.2995, 0.731], ["Nb", 0.3339, 0.0461, 0.549], ["O", 0.7718, 0.9956, 0.8983], ["O", 0.1742, 0.4588, 0.7622], ["O", 0.6314, 0.1181, 0.9892], ["O", 0.1588, 0.7262, 0.4094], ["O", 0.2667, 0.6821, 0.8007], ["O", 0.8486, 0.6301, 0.5797], ["Nb", 0.3435, 0.2873, 0.6754], ["O", 0.2942, 0.1185, 0.6641], ["Nb", 0.4052, 0.8956, 0.4735], ["Nb", 0.0215, 0.6559, 0.5508], ["O", 0.0484, 0.5967, 0.6568], ["O", 0.917, 0.0696, 0.8062], ["O", 0.5003, 0.6058, 0.8378], ["O", 0.244, 0.4338, 0.525], ["O", 0.0311, 0.5375, 0.4338], ["O", 0.0747, 0.0905, 0.6358], ["O", 0.0887, 0.7021, 0.5032], ["O", 0.1283, 0.6154, 0.9856], ["Nb", 0.6204, 0.6339, 0.4709], ["O", 0.4724, 0.3176, 0.4843], ["O", 0.4859, 0.0121, 0.4365], ["O", 0.8758, 0.3726, 0.9867], ["O", 0.1453, 0.2287, 0.7983], ["O", 0.4732, 0.1219, 0.564], ["O", 0.9102, 0.0712, 0.5731], ["Nb", 0.5093, 0.1799, 0.8391], ["O", 0.5393, 0.788, 0.4686], ["O", 0.728, 0.3962, 0.5623], ["O", 0.7387, 0.7501, 0.6482], ["O", 0.8818, 0.8728, 0.4028], ["O", 0.4206, 0.9066, 0.5282], ["O", 0.1409, 0.5212, 0.8471], ["Ga", 0.1388, 0.503, 0.6255], ["Nb", 0.9063, 0.1061, 0.628], ["Nb", 0.6378, 0.2911, 0.4764], ["O", 0.4459, 0.4604, 0.898], ["Nb", 0.0217, 0.1758, 0.8369], ["O", 0.7973, 0.7686, 0.8998], ["Nb", 0.1083, 0.1287, 0.9189], ["Nb", 0.7944, 0.241, 0.5618], ["O", 0.2398, 0.1911, 0.4265], ["Nb", 0.157, 0.6414, 0.4559], ["Ga", 0.3126, 0.5762, 0.8396]]}, "definitions": "The barrier for holes is the channel's valence edge less the insulator's, and that for electrons is the insulator's conduction edge less the channel's. By our own rule, the glass's valence edge passes over one filled level for every 20 anions, which in oxides usually puts it 0.2 to 0.7 eV under the highest, and with nitrogen can put it further. Its conduction edge passes over up to as many empty levels that are spread over fewer than ten atoms.", "run_times": ["r²SCAN and HSE06 on the channel's crystal in our DFT code (8 atoms): 26 s on 16 vCPUs (Intel Xeon).", "melt, quench and vibrations of the glass with PET-MAD, 6 runs (99 atoms): 1,712 to 1,786 s each on 4 vCPUs (AMD EPYC).", "r²SCAN relaxation of the glass in our DFT code, 6 runs (99 atoms): 192 to 906 s each on 16 vCPUs (AMD EPYC, Intel Xeon).", "levels of the glass in our DFT code, once with HSE06 and twice with dielectric-dependent PBE0, 6 runs (99 atoms): 352 to 685 s each on 16 vCPUs (AMD EPYC, Intel Xeon).", "melt and quench of the insulator on the channel with PET-MAD, 10 runs (216 atoms): 612 to 1,655 s each on 16 vCPUs (AMD EPYC, Intel Xeon).", "r²SCAN relaxation of the stack in our DFT code, 10 runs (216 atoms): 164 to 648 s each on 16 vCPUs (AMD EPYC, Intel Xeon)."]}